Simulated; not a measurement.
{"formula": "V6GaSn", "space_group": "Pm-3", "property": "orbital make-up of the electronic states", "method": {"name": "r²SCAN, with Löwdin's projections of the states", "program": "our DFT code", "known_error": "In our tests on 61 crystals, our DFT code and VASP agreed within 0.05 eV on a centre and 1 point on a share nine times in ten, but another choice of orbitals often changes a share by 10 to 60% of itself, and typically moves a centre by 0.1 eV, or by 0.3 for an early metal's d and 0.7 for a metal's p."}, "notes": ["Our DFT code projects the states on free atoms' orbitals, made orthogonal by Löwdin's method, and our own script averages over energy, so counts and shares are approximate.", "A shell's centre is the mean energy of the middle 80% of its filled states, over all its element's atoms, and its marks are the means around their 10% and 90% points. Its count includes its share of the bonds, so a formally empty shell has one too.", "Energies are from the Fermi level, and states are counted down to −17 eV. A shell may have gaps between its marks, so its centre is a mean and needn't be a level. Weight in a distant band can pull a mark far out, and the centre too.", "Densities of states are of both spins, and are converged to about 5%, except beside narrow peaks and in dips. Those at the Fermi level are averaged over about 0.1 eV, so beside a steep edge they take in its tail.", "The rest of the states lies in shells that aren't named, such as most elements' outer s, or in no orbital, as between the atoms. Most metals' empty p shells aren't projected on, so their neighbours' counts and shares take in part of that weight.", "These states are calculated without spin–orbit coupling, which would split Sn 5p.", "The remaining notes are on the crystal's structure and ground state.", "r²SCAN can give a metal moments that are too large, or that the real one lacks, and can choose the wrong order."], "caution": "The crystal's structure or ground state is in some doubt; see the notes after the results.", "values": {"filled_shells": {"V 3d": {"electrons_per_atom": 4.0, "centre_eV": -1.48, "lower_mark_eV": -3.4, "upper_mark_eV": -0.4}, "Ga 4s": {"electrons_per_atom": 1.2, "centre_eV": -7.11, "lower_mark_eV": -7.7, "upper_mark_eV": -4.4}, "Ga 4p": {"electrons_per_atom": 2.8, "centre_eV": -2.69, "lower_mark_eV": -4.8, "upper_mark_eV": -1.0}, "Sn 5s": {"electrons_per_atom": 1.3, "centre_eV": -8.72, "lower_mark_eV": -9.5, "upper_mark_eV": -5.6}, "Sn 5p": {"electrons_per_atom": 3.3, "centre_eV": -3.5, "lower_mark_eV": -4.9, "upper_mark_eV": -1.3}}, "states_at_the_fermi_level_per_eV_per_atom": 0.83, "mean_states_per_eV_per_atom_in_ranges_from_the_fermi_level": {"−1.5 to 0 eV": 1.16, "−0.3 to 0 eV": 0.85, "0 to 0.3 eV": 0.42, "0 to 1.5 eV": 0.75}, "shares_at_the_fermi_level_percent": {"V 3d": 84, "Ga 4p": 4, "Sn 5p": 3, "the rest": 9}, "states_at_the_fermi_level_per_eV_per_atom_of_its_element": {"V 3d": 0.93, "Ga 4s": 0.02, "Ga 4p": 0.27, "Sn 5s": 0.022, "Sn 5p": 0.18}}, "structure": {"cell": {"a": 4.927}, "sites": [["V", "6f", 0.2433, 0, 0.5], ["Ga", "1a", 0, 0, 0], ["Sn", "1b", 0.5, 0.5, 0.5]], "relaxed_in": "r²SCAN", "starting_structure": "a calculated one from the Materials Project"}, "ground_state": {"method": "r²SCAN", "program": "our DFT code", "energy_above_hull_meV_per_atom": 35, "magnetic_order": "antiferromagnetic"}, "notes_on_the_results": {"notes": ["Within 1.5 eV of the Fermi level the density of states, per eV and atom and averaged over about 0.1 eV, is highest (1.93) at the lower end of that range. Within 1.5 eV of the Fermi level it is lowest (0.23) at +0.25 eV.", "The remaining notes are on the crystal's structure and ground state.", "In its magnetic order, a distortion strains the crystal by up to 0.6% and shifts atoms by up to 0.05 Å, which is averaged out in the structure that is given."]}, "run_times": {"this_property": ["Our DFT code, r²SCAN single point with density of states (8 atoms, 7×7×7 k-mesh, 13×13×13 k-mesh for the density of states, spin-polarised): 82 s on 16 vCPUs (AMD EPYC)."]}}